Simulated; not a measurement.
{"formula": "NiTiTaO6", "space_group": "P4_2nm", "property": "infrared spectrum", "method": {"name": "r²SCAN+U (U = 2.4 eV on Ni and 1.4 eV on Ti), from the harmonic vibrations at Γ and the Born charges, with those charges from Berry phases, and with the electronic permittivity in HSE06", "program": "dft", "known_error": "In our tests of r²SCAN on 200 measured infrared and Raman lines of 41 crystals, half of the frequencies were within 1.6% and nine in ten within 7%, soft ones worst, but no intensity was compared with a measurement; none of those tests was on a magnet."}, "notes": ["In our tests HSE06's electronic permittivity was 5% below the measured one in MnO, and 7 to 25% below PBEsol+U's in four oxides.", "By symmetry, the optical modes are 3B1 + 9B2, seen in Raman spectra alone; 8A1 + 14E, seen in both Raman and infrared spectra; and 3A2, seen in neither.", "Only a few kinds of bond are examined in naming a mode's motion, so it may also stretch others.", "The magnetic order has less symmetry than the atoms, and the modes are averaged over its domains, so any splitting that it causes is left out.", "The lines are at their harmonic, transverse frequencies. Stability away from Γ wasn't calculated. Intensities are areas, averaged over directions and for a mole of the formula as it's written. A relative one has the largest as 100, and is null where symmetry forbids the line. Brackets give the direction of the field that is absorbed. Only the main shares of the kinetic energy are given.", "The values leave out spin–orbit coupling.", "The remaining notes are on the crystal's structure and ground state.", "In our tests on oxides, the gap in r²SCAN with a U missed measured ones by 0.5 eV on average, and was about as often too wide as too narrow.", "r²SCAN+U can choose the wrong magnetic order, or give one to a crystal that really has none."], "values": {"infrared_active_lines": 22, "strongest_line_cm-1": 558, "its_intensity_km_per_mol": 3223, "total_intensity_km_per_mol": 13249, "highest_polar_longitudinal_frequency_cm-1": 798, "lines": [{"frequency_cm-1": 31, "symmetry": "E (⊥ c)", "relative_intensity": 0, "raman_active": true, "kinetic_energy": "Ta 77%, Ti 22%"}, {"frequency_cm-1": 134, "symmetry": "B2", "relative_intensity": null, "raman_active": true, "kinetic_energy": "Ta 74%"}, {"frequency_cm-1": 141, "symmetry": "B1", "relative_intensity": null, "raman_active": true, "kinetic_energy": "O 100%"}, {"frequency_cm-1": 162, "symmetry": "E (⊥ c)", "relative_intensity": 6, "raman_active": true, "kinetic_energy": "O 34%, Ta 30%, Ti 19%"}, {"frequency_cm-1": 169, "symmetry": "A2", "relative_intensity": null, "raman_active": false, "kinetic_energy": "O 100%"}, {"frequency_cm-1": 174, "symmetry": "E (⊥ c)", "relative_intensity": 0, "raman_active": true, "kinetic_energy": "Ti 36%, Ni 30%, O 24%"}, {"frequency_cm-1": 202, "symmetry": "E (⊥ c)", "relative_intensity": 27, "raman_active": true, "kinetic_energy": "O 66%, Ta 19%"}, {"frequency_cm-1": 249, "symmetry": "E (⊥ c)", "relative_intensity": 52, "raman_active": true, "kinetic_energy": "Ti 60%, O 27%"}, {"frequency_cm-1": 252, "symmetry": "A1 (∥ c)", "relative_intensity": 70, "raman_active": true, "kinetic_energy": "Ta 41%, O 37%, Ni 21%"}, {"frequency_cm-1": 265, "symmetry": "A2", "relative_intensity": null, "raman_active": false, "kinetic_energy": "O 100%"}, {"frequency_cm-1": 280, "symmetry": "B2", "relative_intensity": null, "raman_active": true, "kinetic_energy": "Ni 58%, O 22%"}, {"frequency_cm-1": 288, "symmetry": "E (⊥ c)", "relative_intensity": 20, "raman_active": true, "kinetic_energy": "Ni 40%, Ti 27%, O 25%"}, {"frequency_cm-1": 320, "symmetry": "E (⊥ c)", "relative_intensity": 9, "raman_active": true, "kinetic_energy": "O 59%, Ni 29%"}, {"frequency_cm-1": 328, "symmetry": "E (⊥ c)", "relative_intensity": 8, "raman_active": true, "kinetic_energy": "O 76%, Ni 24%"}, {"frequency_cm-1": 344, "symmetry": "B2", "relative_intensity": null, "raman_active": true, "kinetic_energy": "Ti 52%, O 33%"}, {"frequency_cm-1": 351, "symmetry": "B1", "relative_intensity": null, "raman_active": true, "kinetic_energy": "O 100%"}, {"frequency_cm-1": 354, "symmetry": "E (⊥ c)", "relative_intensity": 0, "raman_active": true, "kinetic_energy": "O 98%"}, {"frequency_cm-1": 364, "symmetry": "B1", "relative_intensity": null, "raman_active": true, "kinetic_energy": "O 100%"}, {"frequency_cm-1": 372, "symmetry": "A1 (∥ c)", "relative_intensity": 78, "raman_active": true, "kinetic_energy": "Ti 71%, O 16%", "motion": "stretches Ti–O"}, {"frequency_cm-1": 398, "symmetry": "A1 (∥ c)", "relative_intensity": 31, "raman_active": true, "kinetic_energy": "Ni 55%, O 30%"}, {"frequency_cm-1": 413, "symmetry": "A2", "relative_intensity": null, "raman_active": false, "kinetic_energy": "O 100%"}, {"frequency_cm-1": 417, "symmetry": "E (⊥ c)", "relative_intensity": 3, "raman_active": true, "kinetic_energy": "O 95%", "motion": "stretches Ti–O"}, {"frequency_cm-1": 464, "symmetry": "B2", "relative_intensity": null, "raman_active": true, "kinetic_energy": "O 87%", "motion": "stretches Ni–O"}, {"frequency_cm-1": 477, "symmetry": "E (⊥ c)", "relative_intensity": 4, "raman_active": true, "kinetic_energy": "O 92%", "motion": "stretches Ni–O"}, {"frequency_cm-1": 503, "symmetry": "A1 (∥ c)", "relative_intensity": 0, "raman_active": true, "kinetic_energy": "O 97%", "motion": "stretches Ni–O"}, {"frequency_cm-1": 518, "symmetry": "E (⊥ c)", "relative_intensity": 0, "raman_active": true, "kinetic_energy": "O 97%"}, {"frequency_cm-1": 524, "symmetry": "B2", "relative_intensity": null, "raman_active": true, "kinetic_energy": "O 82%", "motion": "stretches Ni–O and Ti–O"}, {"frequency_cm-1": 546, "symmetry": "A1 (∥ c)", "relative_intensity": 0, "raman_active": true, "kinetic_energy": "O 96%", "motion": "stretches Ni–O and Ti–O"}, {"frequency_cm-1": 558, "symmetry": "E (⊥ c)", "relative_intensity": 100, "raman_active": true, "kinetic_energy": "O 83%"}, {"frequency_cm-1": 603, "symmetry": "B2", "relative_intensity": null, "raman_active": true, "kinetic_energy": "O 99%"}, {"frequency_cm-1": 617, "symmetry": "A1 (∥ c)", "relative_intensity": 0, "raman_active": true, "kinetic_energy": "O 100%"}, {"frequency_cm-1": 619, "symmetry": "E (⊥ c)", "relative_intensity": 0, "raman_active": true, "kinetic_energy": "O 98%"}, {"frequency_cm-1": 674, "symmetry": "B2", "relative_intensity": null, "raman_active": true, "kinetic_energy": "O 86%", "motion": "stretches Ti–O and Ni–O"}, {"frequency_cm-1": 708, "symmetry": "A1 (∥ c)", "relative_intensity": 0, "raman_active": true, "kinetic_energy": "O 99%", "motion": "stretches Ni–O and Ti–O"}, {"frequency_cm-1": 715, "symmetry": "B2", "relative_intensity": null, "raman_active": true, "kinetic_energy": "O 89%"}, {"frequency_cm-1": 798, "symmetry": "A1 (∥ c)", "relative_intensity": 0, "raman_active": true, "kinetic_energy": "O 100%"}, {"frequency_cm-1": 823, "symmetry": "B2", "relative_intensity": null, "raman_active": true, "kinetic_energy": "O 97%"}]}, "structure": {"cell": {"a": 4.649, "c": 8.836}, "sites": [["Ni", "2a", 0, 0, 0], ["Ti", "2a", 0, 0, 0.3337], ["Ta", "2a", 0, 0, 0.665], ["O", "4c", 0.1916, 0.1916, 0.4976], ["O", "4c", 0.1923, 0.1923, 0.1641], ["O", "4c", 0.195, 0.195, 0.8359]], "relaxed_in": "r²SCAN+U (U = 2.4 eV on Ni and 1.4 eV on Ti)", "starting_structure": "a calculated one from the Alexandria database"}, "ground_state": {"method": "r²SCAN+U", "program": "dft", "energy_above_hull_meV_per_atom": 75, "magnetic_order": "antiferromagnetic"}, "notes_on_the_results": {"notes": ["The Born charges, as means over directions and each element's atoms, are 2.63 for Ni, 6.14 for Ti, 7.41 for Ta and −2.70 for O. A line's dipole needn't follow from the mean Born charges, since their principal values run from 1.84 to 3.16 for Ni, from 3.98 to 7.54 for Ti, from 4.81 to 8.96 for Ta and from −4.23 to −1.15 for O."]}, "run_times": {"this_property": ["r²SCAN+U finite-difference Γ-point phonons with their ground state (36 atoms, 108 k-points, spin-polarised): 1.9 h on 16 vCPUs (Intel Xeon).", "r²SCAN+U single point with Berry-phase polarisation, 55 runs (36 atoms, 160 k-points, spin-polarised): 85 s to 5.8 min each on 16 vCPUs, summing to 2.8 h.", "HSE06 single point (36 atoms, 24 k-points, spin-polarised): 71 min on 16 vCPUs (Intel Xeon).", "HSE06 DFPT permittivity and Born charges with their ground state (36 atoms, 24 k-points, further k-points of its own for the field's response, spin-polarised): 49 min on 32 vCPUs (Intel Xeon).", "Together these used 120 vCPU-hours."]}}